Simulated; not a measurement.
{"series": "β-Hydride elimination from OiPr in Si(OiPr)Z3, in the gas", "what_changes": "the ligand Z, which stays", "about": "These values are gathered from the members' own records, and the series may have further members that aren't given here. A pair of members is compared in the methods that have both. The methods disagree on it if two put it in opposite orders, each by more than any stated margin, and it's otherwise too close to tell if one is within that margin. Signs are counted likewise. A percentage is null where the mean size is within the margin. Agreement between methods doesn't show that they're right.", "quantities": [{"quantity": "the reaction's enthalpy at 298 K, in kJ/mol", "methods_and_checks": ["Single points, in Gaussian bases, on PBE0-D3(BJ) structures, with shared vibrational and spin–orbit terms. CCSD(T) is in a triple-zeta basis, with MP2's correction to quadruple zeta. A member may never have been made. The check that follows covers only the members that are marked as within it. On 16 measured enthalpies of reductive elimination (of H2, CH4, SiH4 or a halogen, mostly from groups 13 and 14), ωB97M-V is off by a mean of 11 kJ/mol (3.7%), and passes the marks that were set beforehand."], "members": [{"member": "SiH3(OiPr) (Z = H)", "ωB97M-V": 130.9, "PBE0-D3(BJ)": 131.0, "r²SCAN-D4": 128.2, "ωB97M(2)": 130.7, "CCSD(T)": 134.1}, {"member": "SiMe3(OiPr) (Z = Me)", "ωB97M-V": 155.0, "PBE0-D3(BJ)": 153.4, "r²SCAN-D4": 152.2, "ωB97M(2)": 153.6, "CCSD(T)": 157.5}, {"member": "SiF3(OiPr) (Z = F)", "ωB97M-V": 164.4, "PBE0-D3(BJ)": 165.2, "r²SCAN-D4": 165.2, "ωB97M(2)": 162.2, "CCSD(T)": 167.6}, {"member": "SiCl3(OiPr) (Z = Cl)", "ωB97M-V": 164.9, "PBE0-D3(BJ)": 163.6, "r²SCAN-D4": 163.3, "ωB97M(2)": 165.2, "CCSD(T)": 167.8}, {"member": "Si(NMe2)3(OiPr) (Z = NMe2, dimethylamido)", "ωB97M-V": 173.0, "PBE0-D3(BJ)": 169.3, "r²SCAN-D4": 168.6, "ωB97M(2)": 169.7, "CCSD(T)": 174.7}, {"member": "Si(OMe)3(OiPr) (Z = OMe, methoxo)", "ωB97M-V": 172.7, "PBE0-D3(BJ)": 171.3, "r²SCAN-D4": 170.8, "ωB97M(2)": 170.3, "CCSD(T)": 175.7}, {"member": "Si(OiPr)4 (Z = OiPr, isopropoxo)", "ωB97M-V": 176.6, "PBE0-D3(BJ)": 174.8, "r²SCAN-D4": 174.3, "ωB97M(2)": 174.2, "CCSD(T)": 179.4}], "agreement": {"margin": 4.0, "all methods": {"on_each_member's_sign": {"agree": 7, "disagree": 0}, "on_each_pair's_order": {"agree": 16, "disagree": 0, "too_close_to_tell": 5}}, "PBE0-D3(BJ) against ωB97M-V": {"on_each_member's_sign": {"agree": 7, "disagree": 0}, "on_each_pair's_order": {"agree": 17, "disagree": 0, "too_close_to_tell": 4}, "mean_difference": -1.27, "mean_absolute_difference_as_percent_of_the_mean_size": 0.9, "mean_absolute_difference_in_changes_between_members_as_percent_of_their_mean_size": 9.7}, "r²SCAN-D4 against ωB97M-V": {"on_each_member's_sign": {"agree": 7, "disagree": 0}, "on_each_pair's_order": {"agree": 16, "disagree": 0, "too_close_to_tell": 5}, "mean_difference": -2.13, "mean_absolute_difference_as_percent_of_the_mean_size": 1.5, "mean_absolute_difference_in_changes_between_members_as_percent_of_their_mean_size": 10.4}, "ωB97M(2) against ωB97M-V": {"on_each_member's_sign": {"agree": 7, "disagree": 0}, "on_each_pair's_order": {"agree": 17, "disagree": 0, "too_close_to_tell": 4}, "mean_difference": -1.66, "mean_absolute_difference_as_percent_of_the_mean_size": 1.1, "mean_absolute_difference_in_changes_between_members_as_percent_of_their_mean_size": 8.9}, "CCSD(T) against ωB97M-V": {"on_each_member's_sign": {"agree": 7, "disagree": 0}, "on_each_pair's_order": {"agree": 17, "disagree": 0, "too_close_to_tell": 4}, "mean_difference": 2.76, "mean_absolute_difference_as_percent_of_the_mean_size": 1.7, "mean_absolute_difference_in_changes_between_members_as_percent_of_their_mean_size": 3.4}}}, {"quantity": "the saddle point's enthalpy over the separate reactants at 298 K, in kJ/mol", "methods_and_checks": ["Single points, in Gaussian bases, on PBE0-D3(BJ) structures, with shared vibrational and spin–orbit terms. CCSD(T) is in a triple-zeta basis, with MP2's correction to quadruple zeta. A member may never have been made. The check that follows covers only the members that are marked as within it. A check on 9 measured activation energies (of β-hydride elimination from alkyls of B, Al and Ga, and of the decay of SiH4, Si2H6 and GeH4) missed its marks, as only 5 gave a saddle in PBE0. With ωB97M-V added for such saddles, 9 of the same cases give one, and ωB97M-V is off by a mean of 10 kJ/mol (6.3%), and most on Si2H6, whose saddle lies under its products. Its changes between like molecules are 83% off, and too few are clear for a verdict."], "members": [{"member": "SiH3(OiPr) (Z = H)", "ωB97M-V": 277.3, "PBE0-D3(BJ)": 265.9, "r²SCAN-D4": 261.7, "ωB97M(2)": 283.1, "CCSD(T)": 287.0}, {"member": "SiMe3(OiPr) (Z = Me)", "ωB97M-V": 290.0, "PBE0-D3(BJ)": 279.0, "r²SCAN-D4": 274.3, "ωB97M(2)": 293.2, "CCSD(T)": 296.8}, {"member": "SiF3(OiPr) (Z = F)", "ωB97M-V": 281.6, "PBE0-D3(BJ)": 273.7, "r²SCAN-D4": 266.2, "ωB97M(2)": 288.8, "CCSD(T)": 297.8}, {"member": "SiCl3(OiPr) (Z = Cl)", "ωB97M-V": 287.0, "PBE0-D3(BJ)": 275.6, "r²SCAN-D4": 271.3, "ωB97M(2)": 293.7, "CCSD(T)": 299.0}, {"member": "Si(NMe2)3(OiPr) (Z = NMe2, dimethylamido)", "ωB97M-V": 287.4, "PBE0-D3(BJ)": 275.8, "r²SCAN-D4": 268.8, "ωB97M(2)": 287.6, "CCSD(T)": 292.2}, {"member": "Si(OMe)3(OiPr) (Z = OMe, methoxo)", "ωB97M-V": 288.9, "PBE0-D3(BJ)": 280.4, "r²SCAN-D4": 270.3, "ωB97M(2)": 292.4, "CCSD(T)": 298.8}, {"member": "Si(OiPr)4 (Z = OiPr, isopropoxo)", "ωB97M-V": 292.3, "PBE0-D3(BJ)": 284.3, "r²SCAN-D4": 274.6, "ωB97M(2)": 296.7, "CCSD(T)": 302.4}], "agreement": {"margin": 4.0, "all methods": {"on_each_member's_sign": {"agree": 7, "disagree": 0}, "on_each_pair's_order": {"agree": 8, "disagree": 1, "too_close_to_tell": 12}}, "PBE0-D3(BJ) against ωB97M-V": {"on_each_member's_sign": {"agree": 7, "disagree": 0}, "on_each_pair's_order": {"agree": 11, "disagree": 0, "too_close_to_tell": 10}, "mean_difference": -9.97, "mean_absolute_difference_as_percent_of_the_mean_size": 3.5, "mean_absolute_difference_in_changes_between_members_as_percent_of_their_mean_size": 32.7}, "r²SCAN-D4 against ωB97M-V": {"on_each_member's_sign": {"agree": 7, "disagree": 0}, "on_each_pair's_order": {"agree": 11, "disagree": 0, "too_close_to_tell": 10}, "mean_difference": -16.8, "mean_absolute_difference_as_percent_of_the_mean_size": 5.9, "mean_absolute_difference_in_changes_between_members_as_percent_of_their_mean_size": 27.6}, "ωB97M(2) against ωB97M-V": {"on_each_member's_sign": {"agree": 7, "disagree": 0}, "on_each_pair's_order": {"agree": 10, "disagree": 0, "too_close_to_tell": 11}, "mean_difference": 4.43, "mean_absolute_difference_as_percent_of_the_mean_size": 1.5, "mean_absolute_difference_in_changes_between_members_as_percent_of_their_mean_size": 47.6}, "CCSD(T) against ωB97M-V": {"on_each_member's_sign": {"agree": 7, "disagree": 0}, "on_each_pair's_order": {"agree": 8, "disagree": 1, "too_close_to_tell": 12}, "mean_difference": 9.93, "mean_absolute_difference_as_percent_of_the_mean_size": 3.5, "mean_absolute_difference_in_changes_between_members_as_percent_of_their_mean_size": 70.6}}}]}